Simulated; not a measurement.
{"material": "amorphous Si₇₄Ba₁₇Al₉ oxynitride with 44% N", "family": "silicate glasses and oxynitrides", "design": {"base": "Si", "second": "Al", "second_percent": 9, "third": "Ba", "third_percent": 17, "fourth": null, "fourth_percent": 0, "nitrogen": 44}, "nominal_atomic_percent": {"Al": 3.65, "Ba": 6.9, "N": 26.14, "O": 33.26, "Si": 30.04}, "method": "One cell of this glass, which learned potentials quenched from the melt and DFT then relaxed. One cell's values scatter about the glass's. Springs kept the hot anions from pairing. So fast a quench leaves more disorder than a real glass has, and the composition may really crystallise or unmix. VASP then calculated the cells in r²SCAN+rVV10 at one k-point, without spin. A cell counts as relaxed if no force is over 0.15 eV/Å. A learned potential proposes how the ions follow a strain or a field, and directions in which it slides are pinned. That can leave one cell's modulus a fifth too high. The moduli are Voigt's averages, an upper bound. Neighbours are counted within 1.32 times the cation's usual distance to its three nearest anions, and their means are over the cations. The mean bond length averages each kind of bond's median. The formation energy is from the elements' crystals and molecules, whose runs had their own cutoff and k-meshes, with no correction. The electrons' responses are plain r²SCAN's. The spectrum is of independent electrons on a finer mesh, with the empty bands raised by HSE06's shift. Tauc's line is fitted where α is 30,000 to 200,000 per cm, and no gap is given where it ends well below the cells' lowest transitions. The index is at 633 nm, from ε∞ in a finite field, with that spectrum's dispersion.", "check_against_measurements": {"summary": "Against measurements on dense films and bulk glasses of oxides and oxynitrides, this method's mean error, and its root-mean-square error in a change, were: density 1% low and 5% (45 cases); Young's modulus 18% low and 21% (29 cases); index 1% high and 3% (34 cases); dielectric constant κ 3% low and 37% (76 cases); Tauc gap 13% low and 23% (31 cases, and 1 with no value). Over amorphous materials of all sorts, they were 1% high and 2% for 50 bond lengths, and 1% high and 13% for 53 coordination numbers. No formation energy or thermal conductivity was compared.", "properties": {"density": {"bar": "met", "least_change_taken_as_resolved": "12%"}, "Young's modulus": {"bar": "missed, with an error in a change of 21% (23% among films), against a bar of 11% and 64% for predicting no change", "least_change_taken_as_resolved": "26%"}, "refractive index": {"bar": "missed, with an error in a change of 4.1% among films, against a bar of 3.5% and 19% for predicting no change", "least_change_taken_as_resolved": "7%"}, "dielectric constant κ": {"bar": "missed, with an error in a change of 37% (45% among films), against a bar of 15% and 90% for predicting no change", "least_change_taken_as_resolved": "45%"}, "Tauc gap": {"bar": "missed, with an error in a change of 23%, against a bar of 9% and 39% for predicting no change", "least_change_taken_as_resolved": "26%"}, "mean bond length": {"bar": "missed, with an error in a change of 2.7% among films, against a bar of 2% and 22% for predicting no change", "least_change_taken_as_resolved": "4%"}, "mean coordination number": {"bar": "missed, with an error in a change of 13% (15% among films), against a bar of 10% and 69% for predicting no change", "least_change_taken_as_resolved": "17%"}}}, "atoms_in_the_cell": {"Al": 4, "Ba": 7, "N": 26, "O": 34, "Si": 30}, "density_g_per_cm3": 3.3, "youngs_modulus_gpa": 91.271, "mean_coordination": 4.488, "mean_bond_length_angstrom": 2.012, "formation_energy_ev_per_atom": -2.208, "static_dielectric_constant": 8.903, "refractive_index": 1.751, "tauc_gap_ev": 5.163, "bulk_modulus_gpa": 67.822, "shear_modulus_gpa": 35.773, "electronic_dielectric_constant": 3.0, "hse06_gap_between_levels_at_gamma_ev": 4.095, "failures": [], "structure_from_the_learned_potential": {"cubic_cell_side_angstrom": 11.244, "positions_angstrom": {"Al": [[9.255, 1.068, 7.006], [0.029, 3.069, 1.933], [2.332, 0.955, 2.284], [10.844, 4.153, 5.054]], "Ba": [[10.451, 10.784, 4.008], [1.637, 0.311, 9.319], [7.623, 0.813, 1.306], [5.833, 9.278, 4.028], [2.134, 4.39, 9.895], [7.303, 3.987, 7.007], [3.821, 6.083, 6.018]], "N": [[6.027, 1.855, 5.7], [2.091, 7.362, 1.668], [11.067, 8.537, 5.419], [4.518, 0.906, 7.94], [9.025, 6.027, 0.017], [7.647, 2.536, 3.347], [11.216, 9.36, 8.211], [1.718, 7.702, 7.484], [1.198, 4.578, 2.137], [10.495, 6.978, 2.059], [0.758, 3.228, 6.177], [4.004, 6.757, 8.802], [8.574, 8.577, 8.689], [3.398, 9.652, 8.405], [3.065, 1.326, 5.565], [3.95, 0.355, 1.312], [8.608, 10.883, 7.864], [9.16, 6.68, 6.631], [8.531, 5.018, 2.476], [6.292, 6.96, 10.836], [3.635, 2.23, 10.438], [7.468, 4.273, 11.026], [3.634, 8.999, 0.157], [5.166, 11.076, 10.118], [8.841, 7.246, 4.263], [3.198, 2.671, 2.141]], "O": [[9.937, 3.379, 0.806], [0.743, 2.7, 8.875], [7.589, 8.808, 6.081], [0.957, 9.792, 0.535], [10.617, 6.727, 8.903], [3.659, 5.449, 2.785], [3.83, 9.927, 5.059], [3.715, 3.327, 6.724], [6.069, 9.558, 0.959], [10.429, 3.245, 3.506], [3.837, 5.982, 0.202], [6.429, 6.438, 5.679], [10.138, 10.731, 10.19], [1.884, 11.188, 3.648], [6.051, 9.728, 7.825], [0.749, 1.511, 1.721], [7.694, 7.646, 1.881], [9.556, 2.782, 7.556], [10.251, 8.416, 10.959], [9.034, 4.253, 5.144], [5.075, 7.419, 2.042], [2.573, 3.932, 4.469], [0.022, 5.837, 4.931], [11.019, 0.871, 7.211], [8.655, 1.114, 5.405], [0.446, 6.098, 0.099], [9.732, 10.412, 1.563], [6.229, 2.355, 9.526], [5.247, 4.694, 9.833], [1.528, 10.4, 6.162], [7.946, 5.966, 8.832], [7.051, 0.046, 3.676], [1.686, 7.956, 9.992], [5.592, 2.777, 0.816]], "Si": [[8.735, 3.714, 3.621], [3.679, 6.649, 1.676], [2.696, 4.097, 2.834], [11.196, 2.482, 7.514], [6.04, 3.508, 10.668], [7.228, 1.412, 4.559], [7.829, 7.204, 5.653], [10.552, 9.914, 0.329], [10.32, 6.952, 0.342], [0.543, 7.85, 8.756], [4.6, 10.326, 0.334], [8.793, 4.509, 0.85], [7.59, 5.894, 10.428], [4.829, 1.438, 9.532], [4.828, 6.273, 10.157], [3.032, 8.097, 8.631], [2.388, 2.89, 5.737], [4.083, 2.032, 0.847], [0.799, 9.041, 6.639], [9.098, 7.013, 8.265], [2.646, 10.968, 5.088], [4.796, 10.496, 8.495], [0.794, 6.179, 1.769], [7.616, 9.53, 7.565], [2.094, 8.588, 0.385], [9.694, 9.941, 8.783], [4.545, 1.744, 6.416], [10.289, 7.082, 5.291], [8.863, 6.709, 2.677], [6.311, 7.921, 1.04]]}}, "structure_relaxed_by_dft": {"cubic_cell_side_angstrom": 11.237, "positions_angstrom": {"Al": [[9.245, 1.075, 7.013], [0.026, 3.07, 1.927], [2.331, 0.951, 2.282], [10.837, 4.152, 5.059]], "Ba": [[10.435, 10.779, 4.016], [1.639, 0.298, 9.309], [7.629, 0.812, 1.287], [5.841, 9.27, 4.025], [2.127, 4.428, 9.87], [7.284, 3.99, 6.999], [3.794, 6.075, 5.93]], "N": [[6.014, 1.859, 5.676], [2.101, 7.358, 1.67], [11.06, 8.533, 5.413], [4.521, 0.909, 7.927], [9.018, 6.017, 0.01], [7.653, 2.535, 3.345], [11.206, 9.35, 8.21], [1.709, 7.688, 7.483], [1.202, 4.577, 2.129], [10.491, 6.982, 2.056], [0.758, 3.239, 6.198], [3.999, 6.736, 8.788], [8.571, 8.569, 8.688], [3.389, 9.642, 8.396], [3.046, 1.323, 5.57], [3.93, 0.358, 1.302], [8.596, 10.882, 7.87], [9.157, 6.667, 6.63], [8.54, 5.022, 2.482], [6.289, 6.973, 10.823], [3.655, 2.262, 10.429], [7.452, 4.273, 11.032], [3.646, 8.981, 0.144], [5.144, 11.075, 10.109], [8.833, 7.245, 4.265], [3.209, 2.665, 2.154]], "O": [[9.91, 3.358, 0.817], [0.757, 2.69, 8.886], [7.593, 8.801, 6.086], [0.962, 9.784, 0.525], [10.61, 6.72, 8.908], [3.658, 5.452, 2.808], [3.84, 9.926, 5.064], [3.719, 3.33, 6.717], [6.067, 9.566, 0.96], [10.435, 3.242, 3.511], [3.851, 5.957, 0.21], [6.414, 6.435, 5.683], [10.133, 10.739, 10.185], [1.879, 11.173, 3.645], [6.042, 9.72, 7.821], [0.75, 1.512, 1.72], [7.695, 7.651, 1.877], [9.549, 2.787, 7.571], [10.235, 8.419, 10.952], [9.03, 4.249, 5.15], [5.082, 7.416, 2.041], [2.556, 3.925, 4.468], [0.023, 5.835, 4.918], [11.011, 0.871, 7.215], [8.641, 1.114, 5.414], [0.447, 6.097, 0.096], [9.732, 10.414, 1.569], [6.24, 2.349, 9.511], [5.267, 4.699, 9.813], [1.531, 10.387, 6.165], [7.932, 5.955, 8.822], [7.06, 0.037, 3.662], [1.691, 7.939, 9.995], [5.604, 2.749, 0.819]], "Si": [[8.737, 3.716, 3.622], [3.684, 6.644, 1.682], [2.695, 4.095, 2.832], [11.188, 2.483, 7.529], [6.034, 3.499, 10.66], [7.225, 1.409, 4.547], [7.825, 7.194, 5.655], [10.549, 9.915, 0.329], [10.306, 6.95, 0.339], [0.544, 7.845, 8.761], [4.591, 10.322, 0.334], [8.78, 4.505, 0.856], [7.578, 5.889, 10.421], [4.829, 1.446, 9.518], [4.83, 6.273, 10.147], [3.037, 8.081, 8.603], [2.378, 2.89, 5.742], [4.082, 2.038, 0.849], [0.798, 9.029, 6.638], [9.093, 7.001, 8.263], [2.64, 10.956, 5.086], [4.785, 10.491, 8.485], [0.797, 6.181, 1.768], [7.609, 9.524, 7.572], [2.102, 8.58, 0.385], [9.686, 9.938, 8.78], [4.536, 1.744, 6.403], [10.281, 7.078, 5.29], [8.861, 6.713, 2.679], [6.314, 7.926, 1.035]]}}, "run_times": ["melt and quench on the learned potential PET-MAD-S 1.6 (with VASP's single points, to correct its pressure), 6 runs (101 atoms): 4,839 to 8,866 s each on 4 vCPUs (AMD EPYC, Intel Xeon).", "r²SCAN+rVV10 relaxation in VASP, 6 runs (101 atoms): 271 to 1,087 s each on 16 vCPUs (AMD EPYC, Intel Xeon).", "r²SCAN response to a field in VASP, 4 runs (101 atoms): 815 to 1,899 s each on 16 vCPUs (AMD EPYC, Intel Xeon).", "r²SCAN+rVV10 force constants in VASP, 4 runs (101 atoms): 440 to 686 s each on 16 vCPUs (AMD EPYC, Intel Xeon).", "r²SCAN+rVV10 elastic constants in VASP, 6 runs (101 atoms): 675 to 1,471 s each on 16 vCPUs (AMD EPYC, Intel Xeon).", "HSE06 levels in VASP, 4 runs (101 atoms): 148 to 551 s each on 16 vCPUs (AMD EPYC, Intel Xeon).", "r²SCAN optical spectrum in VASP, 4 runs (101 atoms): 484 to 884 s each on 16 vCPUs (AMD EPYC, Intel Xeon)."]}